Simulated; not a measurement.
{"material": "amorphous SiO₂/largely crystalline HfO₂ with an oxide layer of 75% Nb and 25% Be", "family": "dipole layers between amorphous silica and largely crystalline hafnia", "design": {"dopant": "Nb", "codopant": "Be", "share": 25}, "added_cations_1e14_per_cm2": {"Be": 1.81, "Nb": 5.44}, "method": "Learned potentials made this structure. NEP89 quenched the two films, and PET-MAD relaxed them, and then, with every mass set to 25 u, melted the middle of the stack at 5000 K, held it at 3200 K for 4.5 ps, cooled it to 1400 K in 9 ps and then to 100 K, and relaxed it. r²SCAN at 500 eV (PAW, Γ point, dipole correction) then relaxed it for up to 12 steps, towards 0.12 eV/Å. Atoms tagged 0 stayed where the potentials put them, and those tagged 2 moved as one body. The undoped stacks' and crystalline oxides' values were calculated beforehand in the DFT code, with the same PAW files. A threshold shift is the vacuum step of a blank, which is the same stack with a layer of HfO₂, less this stack's.", "check_against_measurements": "This method missed its check: for six elements, differences between mean shifts were 0.32 V off, where 0.25 was allowed and predicting no change gives 0.44. That supports a large change's direction, and not its size. The other quantities are unchecked. No measured shift was compared for Be. No measured shift was compared for Nb.", "limits": "There is no silicon channel, gate metal or fixed charge, and the layer was put at the interface by hand. The potentials have no explicit long-range electrostatics. PET-MAD's energies favour large dipoles more than r²SCAN's do, so it probably exaggerates differences between layers. The slab's free faces can set its gap. The melt's height is fixed by an assumed volume for each oxide, which the added thickness mostly repeats.", "note": "This is one small glass. Its step scatters from glass to glass by 0.6 to 1.2 V, depending on the layer, so only the mean of many is a prediction. A state's shares are as the DFT code divides it among the atoms, and another division would give other shares.", "zero_of_the_shifts": "The blank only adds HfO₂ to HfO₂, which should shift nothing, yet its vacuum step lies 0.26 ± 0.05 V from that of the stack with no layer, for an unknown cause. So the zero of these shifts is unsure by about that much, and those from the blank were mostly more negative than the measured ones. This layer's mean shift is negative from the blank and positive from the stack with no layer, so the calculation doesn't show which way it moves a threshold.", "threshold_shift_of_all_cells_V": {"mean": -0.161, "standard_error": 0.064, "cells": 128, "mean_from_the_stack_with_no_layer": 0.104}, "r2SCAN": {"vacuum_step_hafnia_less_silica_eV": -0.348, "slab_gap_eV": 3.086, "highest_filled_state_shares": {"Si": 0.0, "O": 0.95, "Hf": 0.05, "Be": 0.0, "Nb": 0.0}, "lowest_empty_state_shares": {"Si": 0.01, "O": 0.34, "Hf": 0.04, "Be": 0.0, "Nb": 0.61}, "threshold_shift_V": -1.071, "largest_force_left_eV_per_angstrom": 0.07, "dopants": {"Be": {"effective_coordination_number": 3.47, "oxygen_bond_angstrom": 1.598, "share_of_its_oxygens_on_Si": 0.29, "share_of_its_oxygens_on_Hf": 0.57}, "Nb": {"effective_coordination_number": 4.61, "oxygen_bond_angstrom": 1.905, "share_of_its_oxygens_on_Si": 0.22, "share_of_its_oxygens_on_Hf": 0.63}}, "Si_O_Si_bridges": 43, "oxygens_on_one_Si": 10, "O_O_bonds": 0}, "structure_from_the_learned_potentials": {"cell_angstrom": [10.5, 10.5, 29.0], "elements": "Si O O Si Si Si Si O O Si Si O Si O O O O O O Si O O Si O O O O Si O Si O Si O O O O O O Si O O O Si O Si O Si Si O Si O Si Si O O Si O O O O O O O Si O Si O O O O O O O O O Hf Hf Hf O O O Hf O Hf O Hf O Hf Hf Hf O O O Hf O O Hf Hf O O Hf Hf O O O Hf O O Hf O O Hf O O O O O Hf Hf O O Hf O O Hf O O Hf Hf O O O O O O O O O O O Hf O O O O Be Nb O O O O O O Nb Nb O Nb O O O Be O O O O Nb O Nb O", "tags": "0001100000110101011101100110010111110111010011111000110111100100101010101212122222122221221121121121212111221112112121221122122221112112112111221111111111111111111111111", "positions_angstrom": [[0.76, 0.581, 5.811], [4.452, 4.374, 7.977], [8.65, 3.185, 6.7], [6.86, 2.537, 14.007], [10.232, 4.664, 10.433], [4.683, 7.5, 6.51], [5.706, 1.906, 5.903], [0.191, 9.733, 6.517], [2.17, 0.05, 5.158], [8.631, 1.666, 6.111], [6.141, 6.851, 10.457], [4.627, 6.538, 10.02], [9.533, 9.768, 7.66], [7.945, 1.467, 13.443], [4.379, 6.017, 5.897], [2.84, 1.949, 12.008], [1.183, 1.844, 6.736], [1.491, 0.207, 10.712], [6.761, 2.267, 15.609], [8.014, 0.137, 12.538], [5.341, 3.475, 5.638], [5.588, 10.084, 9.263], [7.78, 5.122, 12.414], [3.704, 10.429, 7.413], [3.813, 7.754, 7.866], [4.133, 10.274, 11.471], [0.523, 6.082, 10.769], [9.352, 4.511, 7.304], [2.787, 3.875, 6.0], [2.346, 3.54, 11.595], [4.206, 8.718, 5.52], [0.521, 1.437, 15.375], [10.1, 9.944, 9.161], [7.369, 3.99, 13.486], [4.134, 1.482, 15.552], [7.082, 7.86, 15.942], [7.197, 1.58, 5.36], [6.063, 8.327, 11.144], [3.202, 4.359, 9.005], [6.585, 5.71, 11.497], [8.646, 0.603, 7.353], [3.494, 3.966, 10.527], [1.56, 3.396, 6.947], [2.054, 3.38, 8.493], [3.331, 7.084, 9.227], [8.241, 6.353, 13.384], [1.282, 7.438, 11.299], [2.979, 0.769, 10.834], [2.378, 7.955, 10.183], [7.62, 7.162, 7.659], [9.89, 1.242, 5.117], [4.726, 0.668, 8.443], [5.657, 9.858, 10.871], [2.687, 7.186, 15.061], [8.622, 8.436, 7.656], [10.498, 10.024, 10.717], [7.148, 6.859, 9.186], [3.704, 1.363, 9.517], [0.36, 5.412, 14.002], [9.582, 4.357, 8.9], [0.354, 4.46, 6.668], [0.117, 8.552, 11.371], [4.675, 0.869, 5.183], [4.265, 4.461, 6.352], [9.395, 0.228, 11.661], [3.661, 10.243, 5.788], [2.467, 5.788, 8.852], [8.454, 5.859, 7.075], [2.503, 4.477, 12.853], [5.608, 1.663, 7.52], [1.259, 2.591, 14.444], [6.298, 7.531, 6.772], [7.696, 5.19, 19.657], [6.55, 1.568, 23.88], [7.89, 3.331, 17.719], [5.112, 1.567, 22.354], [1.169, 5.04, 18.689], [10.367, 5.062, 22.35], [6.224, 10.316, 22.068], [8.995, 5.061, 23.818], [3.698, 6.822, 21.875], [10.362, 1.566, 22.351], [2.001, 2.954, 19.059], [5.109, 8.568, 22.36], [3.696, 10.32, 21.872], [7.697, 10.315, 23.452], [8.956, 3.307, 21.867], [3.487, 6.102, 16.675], [7.7, 6.814, 23.453], [7.7, 3.312, 23.45], [2.277, 0.218, 18.691], [9.064, 4.851, 16.073], [3.738, 8.572, 23.832], [3.876, 3.461, 19.645], [4.92, 7.485, 13.674], [8.95, 6.817, 21.868], [0.919, 8.544, 18.595], [8.671, 10.342, 19.561], [1.298, 8.567, 23.88], [10.192, 3.552, 18.244], [2.447, 6.817, 23.457], [8.685, 3.488, 19.723], [6.233, 3.315, 22.059], [10.148, 10.248, 18.213], [3.583, 4.761, 18.089], [8.828, 6.781, 19.779], [0.983, 3.314, 22.059], [6.556, 5.063, 23.88], [0.664, 1.65, 18.338], [4.412, 1.435, 20.258], [2.368, 5.272, 20.235], [2.449, 3.314, 23.454], [10.119, 1.52, 20.128], [7.666, 8.386, 19.131], [0.976, 6.816, 22.066], [1.45, 4.96, 16.494], [0.974, 10.318, 22.066], [6.198, 8.663, 17.649], [2.445, 10.318, 23.456], [8.99, 8.566, 23.823], [10.12, 7.78, 15.365], [3.734, 6.698, 19.735], [3.74, 1.567, 23.829], [3.705, 3.313, 21.871], [3.293, 10.421, 16.616], [6.225, 6.817, 22.069], [1.303, 5.064, 23.88], [10.361, 8.567, 22.352], [5.116, 5.064, 22.356], [4.872, 7.121, 17.855], [1.767, 9.057, 16.678], [2.416, 8.562, 19.972], [8.946, 10.317, 21.866], [10.18, 5.037, 20.256], [7.26, 0.02, 17.717], [6.55, 8.566, 23.883], [4.954, 5.107, 20.283], [4.899, 8.594, 20.23], [1.298, 1.57, 23.881], [10.057, 8.644, 20.229], [1.263, 8.767, 14.752], [10.296, 6.806, 18.389], [3.744, 5.065, 23.825], [8.99, 1.561, 23.825], [2.252, 6.884, 18.149], [3.346, 7.275, 13.663], [9.422, 6.143, 14.871], [2.041, 7.573, 12.748], [0.229, 0.045, 14.637], [5.375, 2.399, 13.327], [7.728, 9.285, 13.417], [6.814, 0.3, 11.426], [1.689, 1.263, 16.531], [3.708, 10.151, 19.859], [6.16, 8.611, 14.454], [7.615, 1.658, 19.564], [1.891, 4.369, 14.738], [8.958, 4.596, 11.434], [4.659, 10.072, 18.159], [5.174, 2.573, 18.168], [9.262, 3.495, 16.88], [9.87, 2.091, 16.314], [5.016, 9.242, 15.93], [5.456, 10.326, 13.733], [3.66, 4.658, 15.209], [6.725, 1.91, 17.54], [2.845, 10.095, 14.437], [4.11, 1.032, 13.802], [0.848, 3.541, 10.921]]}, "structure_after_r2SCAN": {"cell_angstrom": [10.5, 10.5, 29.0], "elements": "Si O O Si Si Si Si O O Si Si O Si O O O O O O Si O O Si O O O O Si O Si O Si O O O O O O Si O O O Si O Si O Si Si O Si O Si Si O O Si O O O O O O O Si O Si O O O O O O O O O Hf Hf Hf O O O Hf O Hf O Hf O Hf Hf Hf O O O Hf O O Hf Hf O O Hf Hf O O O Hf O O Hf O O Hf O O O O O Hf Hf O O Hf O O Hf O O Hf Hf O O O O O O O O O O O Hf O O O O Be Nb O O O O O O Nb Nb O Nb O O O Be O O O O Nb O Nb O", "tags": "0001100000110101011101100110010111110111010011111000110111100100101010101212122222122221221121121121212111221112112121221122122221112112112111221111111111111111111111111", "positions_angstrom": [[0.76, 0.581, 5.811], [4.452, 4.374, 7.977], [8.65, 3.185, 6.7], [6.888, 2.594, 13.951], [10.24, 4.68, 10.426], [4.683, 7.5, 6.51], [5.706, 1.906, 5.903], [0.191, 9.733, 6.517], [2.17, 0.05, 5.158], [8.631, 1.666, 6.111], [6.137, 6.871, 10.454], [4.614, 6.564, 10.034], [9.533, 9.768, 7.66], [7.976, 1.548, 13.351], [4.379, 6.017, 5.897], [2.85, 1.978, 11.976], [1.183, 1.844, 6.736], [1.517, 0.211, 10.7], [6.806, 2.312, 15.543], [8.04, 0.196, 12.484], [5.341, 3.475, 5.638], [5.587, 10.076, 9.241], [7.8, 5.174, 12.398], [3.704, 10.429, 7.413], [3.813, 7.754, 7.866], [4.157, 10.295, 11.448], [0.522, 6.106, 10.746], [9.352, 4.511, 7.304], [2.787, 3.875, 6.0], [2.361, 3.563, 11.574], [4.206, 8.718, 5.52], [0.561, 1.505, 15.294], [10.129, 9.942, 9.144], [7.392, 4.064, 13.484], [4.211, 1.528, 15.513], [7.146, 7.918, 15.887], [7.197, 1.58, 5.36], [6.084, 8.348, 11.13], [3.202, 4.363, 8.997], [6.591, 5.729, 11.481], [8.646, 0.603, 7.353], [3.517, 3.973, 10.507], [1.56, 3.396, 6.947], [2.054, 3.38, 8.493], [3.323, 7.09, 9.223], [8.28, 6.427, 13.326], [1.289, 7.457, 11.277], [2.997, 0.787, 10.825], [2.348, 7.982, 10.127], [7.62, 7.162, 7.659], [9.89, 1.242, 5.117], [4.726, 0.668, 8.443], [5.681, 9.877, 10.853], [2.729, 7.252, 15.009], [8.622, 8.436, 7.656], [10.521, 10.04, 10.702], [7.137, 6.864, 9.176], [3.714, 1.38, 9.504], [0.394, 5.515, 13.952], [9.582, 4.357, 8.9], [0.354, 4.46, 6.668], [0.123, 8.572, 11.366], [4.675, 0.869, 5.183], [4.265, 4.461, 6.352], [9.428, 0.28, 11.616], [3.661, 10.243, 5.788], [2.468, 5.79, 8.84], [8.454, 5.859, 7.075], [2.524, 4.543, 12.791], [5.608, 1.663, 7.52], [1.309, 2.656, 14.369], [6.298, 7.531, 6.772], [7.748, 5.259, 19.558], [6.585, 1.636, 23.799], [7.926, 3.395, 17.642], [5.147, 1.634, 22.273], [1.203, 5.101, 18.611], [10.402, 5.13, 22.269], [6.259, 10.383, 21.986], [9.03, 5.129, 23.737], [3.733, 6.89, 21.794], [10.397, 1.634, 22.27], [2.058, 3.033, 18.94], [5.144, 8.636, 22.279], [3.731, 10.388, 21.791], [7.732, 10.383, 23.371], [8.991, 3.374, 21.786], [3.563, 6.172, 16.614], [7.735, 6.882, 23.372], [7.736, 3.379, 23.369], [2.329, 0.302, 18.624], [9.111, 4.922, 16.019], [3.774, 8.64, 23.751], [3.921, 3.536, 19.563], [4.959, 7.536, 13.633], [8.985, 6.884, 21.787], [0.973, 8.599, 18.515], [8.73, 10.398, 19.479], [1.333, 8.635, 23.798], [10.229, 3.611, 18.163], [2.482, 6.884, 23.376], [8.728, 3.558, 19.642], [6.268, 3.383, 21.978], [10.201, 10.309, 18.132], [3.678, 4.835, 18.005], [8.876, 6.845, 19.702], [1.018, 3.382, 21.978], [6.591, 5.13, 23.799], [0.713, 1.721, 18.264], [4.455, 1.504, 20.18], [2.425, 5.32, 20.139], [2.484, 3.382, 23.372], [10.174, 1.584, 20.046], [7.719, 8.455, 19.065], [1.011, 6.884, 21.985], [1.487, 5.002, 16.432], [1.009, 10.385, 21.985], [6.262, 8.734, 17.585], [2.48, 10.385, 23.375], [9.026, 8.634, 23.742], [10.179, 7.849, 15.33], [3.786, 6.764, 19.653], [3.775, 1.635, 23.748], [3.74, 3.381, 21.79], [3.34, 10.494, 16.564], [6.26, 6.885, 21.988], [1.338, 5.132, 23.798], [10.396, 8.635, 22.271], [5.151, 5.132, 22.274], [4.921, 7.207, 17.792], [1.827, 9.123, 16.611], [2.469, 8.627, 19.88], [8.982, 10.385, 21.784], [10.223, 5.107, 20.173], [7.308, 0.072, 17.632], [6.586, 8.633, 23.801], [5.003, 5.178, 20.201], [4.951, 8.672, 20.149], [1.333, 1.638, 23.8], [10.112, 8.706, 20.144], [1.304, 8.834, 14.703], [10.337, 6.875, 18.303], [3.779, 5.133, 23.743], [9.025, 1.629, 23.744], [2.297, 6.932, 18.066], [3.392, 7.324, 13.62], [9.452, 6.225, 14.832], [2.093, 7.606, 12.69], [0.278, 0.112, 14.555], [5.41, 2.453, 13.264], [7.779, 9.345, 13.359], [6.849, 0.332, 11.357], [1.723, 1.312, 16.45], [3.762, 10.22, 19.783], [6.206, 8.661, 14.406], [7.67, 1.714, 19.469], [1.923, 4.444, 14.681], [8.969, 4.621, 11.423], [4.712, 10.147, 18.082], [5.22, 2.633, 18.094], [9.298, 3.553, 16.806], [9.905, 2.163, 16.215], [5.067, 9.3, 15.859], [5.516, 10.378, 13.679], [3.692, 4.733, 15.126], [6.769, 1.964, 17.476], [2.894, 10.166, 14.361], [4.159, 1.077, 13.762], [0.862, 3.56, 10.902]]}, "run_times": ["melt and quench of 2 cells with the learned potential PET-MAD, 64 runs (169 atoms): 3,645 to 6,798 s each on 4 vCPUs (AMD EPYC).", "r²SCAN relaxation, 128 runs (169 atoms): 113 to 1,267 s each on 16 vCPUs (AMD EPYC, Intel Xeon).", "HSE06 single point, 4 runs (169 atoms): 490 to 841 s each on 16 vCPUs (AMD EPYC, Intel Xeon)."]}